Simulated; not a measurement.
{"formula": "MgPtIn4", "space_group": "Cmcm", "property": "orbital make-up of the electronic states", "method": {"name": "r²SCAN, with Löwdin's projections of the states", "program": "our DFT code", "known_error": "In our tests on 61 crystals, our DFT code and VASP agreed within 0.05 eV on a centre and 1 point on a share nine times in ten, but another choice of orbitals often changes a share by 10 to 60% of itself, and typically moves a centre by 0.1 eV, or by 0.3 for an early metal's d and 0.7 for a metal's p."}, "notes": ["Our DFT code projects the states on free atoms' orbitals, made orthogonal by Löwdin's method, and our own script averages over energy, so counts and shares are approximate.", "A shell's centre is the mean energy of the middle 80% of its filled states, over all its element's atoms, and its marks are the means around their 10% and 90% points. Its count includes its share of the bonds, so a formally empty shell has one too.", "Energies are from the Fermi level, and states are counted down to −12 eV, or −17 for In 5s and In 5p. A shell may have gaps between its marks, so its centre is a mean and needn't be a level. Weight in a distant band can pull a mark far out, and the centre too.", "Densities of states are of both spins, and are converged to about 5%, except beside narrow peaks and in dips. Those at the Fermi level are averaged over about 0.1 eV, so beside a steep edge they take in its tail.", "The rest of the states lies in shells that aren't named, such as most elements' outer s, or in no orbital, as between the atoms. Most metals' empty p shells aren't projected on, so their neighbours' counts and shares take in part of that weight.", "These states are calculated without spin–orbit coupling, which would split In 5p and Pt 5d."], "caution": "The crystal's structure or ground state is in some doubt; see the notes after the results.", "values": {"filled_shells": {"Pt 5d": {"electrons_per_atom": 9.1, "centre_eV": -3.7, "lower_mark_eV": -5.0, "upper_mark_eV": -2.3}, "In 5s": {"electrons_per_atom": 1.1, "centre_eV": -5.69, "lower_mark_eV": -9.0, "upper_mark_eV": -1.6}, "In 5p": {"electrons_per_atom": 2.2, "centre_eV": -3.52, "lower_mark_eV": -7.8, "upper_mark_eV": -0.6}}, "states_at_the_fermi_level_per_eV_per_atom": 0.27, "mean_states_per_eV_per_atom_in_ranges_from_the_fermi_level": {"−1.5 to 0 eV": 0.37, "−0.3 to 0 eV": 0.32, "0 to 0.3 eV": 0.26, "0 to 1.5 eV": 0.33}, "shares_at_the_fermi_level_percent": {"In 5p": 64, "In 5s": 17, "Pt 5d": 7, "the rest": 11}, "states_at_the_fermi_level_per_eV_per_atom_of_its_element": {"Pt 5d": 0.12, "In 5s": 0.069, "In 5p": 0.26}}, "structure": {"cell": {"a": 4.139, "b": 15.484, "c": 8.514}, "sites": [["Mg", "4c", 0, 0.3608, 0.25], ["Pt", "4c", 0, 0.7417, 0.25], ["In", "4a", 0, 0, 0], ["In", "4c", 0, 0.5603, 0.25], ["In", "8f", 0, 0.1839, 0.0503]], "relaxed_in": "r²SCAN", "starting_structure": "a guess, made by putting other elements into another crystal's structure, and relaxing or resizing it with learned potentials"}, "ground_state": {"method": "r²SCAN", "program": "our DFT code", "energy_above_hull_meV_per_atom": 38, "magnetic_order": "none"}, "notes_on_the_results": {"notes": ["Within 1.5 eV of the Fermi level the density of states, per eV and atom and averaged over about 0.1 eV, is highest (0.43) at the upper end of that range. Within 1.5 eV of the Fermi level it is lowest (0.26) at +0.10 eV.", "The remaining notes are on the crystal's structure and ground state.", "Another structure of this formula, one from Alexandria in space group I4/mcm, lies 28 meV per atom below the crystal."]}, "run_times": {"this_property": ["Our DFT code, r²SCAN single point with density of states (12 atoms, 324 k-points, 2,312-point k-mesh for the density of states): 2.1 min on 16 vCPUs (Intel Xeon)."]}}